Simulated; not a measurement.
{"formula": "Nb3Mn4Al", "space_group": "P4/mmm", "property": "magnetocrystalline anisotropy and orbital moments", "method": {"name": "r²SCAN with spin–orbit coupling, in the projected form, by second variation, summed by tetrahedra", "program": "dft", "known_error": "On 20 ferromagnetic metals in our tests, given their measured structures and orders, it had the measured easy direction for 16 and the anisotropy constant within a factor of two for 10, but another order can reverse its sign. r²SCAN has no unique form for spins that can tilt. On 60 random magnets with small cells, in the DFT code but with smearing, older PAW data and coarser k-meshes, the spin–orbit part in its multicollinear form, which we trust less, differed from the projected form's by a median of 21%, and had the other sign for 6. In the projected form, second variation came within 10% of self-consistent runs for 56 of the 58 of those that had both."}, "notes": ["The anisotropy is for 0 K, and includes the dipolar energy. We haven't tested the orbital moments against measurements.", "The remaining notes are on the crystal's structure and ground state.", "r²SCAN can give a metal moments that are too large, or that the real one lacks, and can choose the wrong order.", "r²SCAN's large moments on Mn made several metals' volumes over 5% too large in our tests."], "caution": "The crystal's structure or ground state is in some doubt; see the notes after the results.", "structure": {"cell": {"a": 3.056, "c": 12.629}, "sites": [["Nb", "1a", 0, 0, 0], ["Nb", "2g", 0, 0, 0.2412], ["Mn", "2h", 0.5, 0.5, 0.1214], ["Mn", "2h", 0.5, 0.5, 0.3772], ["Al", "1b", 0, 0, 0.5]], "relaxed_in": "r²SCAN", "starting_structure": "a calculated one from the Alexandria database"}, "values": {"anisotropy_constant_MJ_per_m3": -0.32, "anisotropy_energy_meV_per_magnetic_atom": -0.12, "easy_plane_at_right_angles_to": "c", "direction_is_clear_of_the_k_point_error": true, "orbital_moments_μB": {"spins along c": {"Nb2": -0.004, "Mn1": -0.002, "Mn2": 0.008}, "spins along a": {"Nb2": -0.005, "Mn1": -0.003, "Mn2": 0.01}}}, "ground_state": {"method": "r²SCAN", "program": "dft", "energy_above_hull_meV_per_atom": 115, "magnetic_order": "antiferromagnetic", "kind_of_order_is_decided_in_this_method": false}, "notes_on_the_results": {"notes": ["In the calculated order, spins are parallel out to 9.18 Å, and opposed in all of the Mn2–Mn2 pairs at 9.53 Å and in none at 9.66 Å. An element's sites are numbered as they come in the structure. The real crystal's pattern can be another.", "Spin–orbit coupling is added to the collinear state by second variation. In r²SCAN the spin moments within atomic spheres are Nb2 ±0.28, Mn1 ±0.04, Mn2 ±3.42, Al ±0.11 μB.", "The spins lie in the plane at right angles to c. Along c they cost 0.116 meV per magnetic atom more, so K = −0.316 MJ/m³, to within about 0.006 from the k-points and how they are summed.", "In meV per magnetic atom, the energy along a less that along c is made of +0.011 from spin–orbit coupling in second variation with smearing, −0.002 from removing the smearing and −0.126 from the dipolar fields between the atoms (without a sample's shape). Half the change in each element's spin–orbit energy is Nb +0.029, Mn −0.023, Al +0.000. That splits what two elements cause together equally between them, and would add up to the first part if second order were exact. Here the shares add up to +0.006, which is far from it, so they are at best a rough guide to which element causes the anisotropy.", "Orbital moments are means over a site's atoms, projected on orthogonalised (Löwdin) atomic orbitals, in second variation, and positive where parallel to the atom's spin.", "The dipolar part is summed over the spin density of the run without spin–orbit coupling. It leaves out each atom's field on itself, taking an atom to be all the points that lie nearest to it. With touching spheres as the atoms, it would be −0.125 meV per magnetic atom, in place of −0.126.", "In its projected form, r²SCAN sees the spin density only along the direction that is being tested, so a tilt of the spins away from that direction has no exchange field.", "By the DFT code's own check, second variation's spin–orbit part may be off even in sign, through terms of higher order in the coupling or too coarse a k-mesh.", "The finest k-mesh has 1,296 points. The directions' energies are summed on it by tetrahedra, which have no smearing but converge more slowly with the k-mesh. The density, the spin and orbital moments and the elements' shares have a Gaussian smearing of 0.1 eV. The PAW data and the cutoff, of 528 eV, are the defaults of the DFT code.", "The remaining notes are on the crystal's structure and ground state.", "The magnetic order is undecided, since the lowest states are too close to rank with confidence."]}, "run_times": {"this_property": ["r²SCAN single point (16 atoms, 162 k-points, spin-polarised): 33 s on 4 vCPUs (Intel Xeon).", "NumPy and SciPy, dipolar sum over the spin density: 9 s on 4 vCPUs (Intel Xeon).", "r²SCAN single point with force-theorem magnetic anisotropy, continued from the converged state, 2 runs (16 atoms, 162 k-points, spin-polarised): 1.7 min and 5.8 min (1,296-point k-mesh for the non-self-consistent bands) on 4 vCPUs (Intel Xeon).", "Together these used 33 vCPU-minutes."]}}